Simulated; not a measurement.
{"formula": "HfCr2Al4", "space_group": "I4/mmm", "property": "relaxed structure and formation energy", "method": {"name": "r²SCAN", "program": "dft", "known_error": "On magnetic metals in our tests, it missed measured formation enthalpies by 0.08 eV per atom and volumes by 2% on average. Its competing phases and elements may have used any of our builds. Put on one zero, their energies agreed within 0.13 meV per atom in nine of ten, but about one magnetic run in fifty ended in another state."}, "notes": ["A learned potential took the relaxation's first steps, and DFT finished it. No distortion of lower symmetry was looked for, except any that an order of spins or orbitals brings, so the crystal may be unstable against one.", "The values with spin–orbit coupling rest on a further run, with no atom moved and the spins started along c. All the others leave it out.", "The hull is built from a list of measured and predicted phases of these elements, in the same method. Most of those were relaxed by a learned potential and then loosely by DFT, which in a few left the potential's cell as it was.", "In our tests the cohesive energies of 22 transition metals missed by 0.4 eV per atom on average, and a compound carries its elements' errors in proportion.", "The states at the Fermi level are averaged over about 0.1 eV.", "The formation energy is relative to hcp Hf, antiferromagnetic bcc Cr and fcc Al.", "Our list of phases has no other structure of this formula, so none was compared.", "r²SCAN puts the magnetic metals Cr, Fe and Co too low in energy beside many of their compounds, so one that has been made can seem unstable, most of all where that element is among its competing phases. In our tests, the formation energies of CoSb, Co₂P, Zr₂Co, HfCo₂, FeGe, FeSi and Cr₃Si lay about 0.1 to 0.2 eV per atom above measured ones, but those of Pt's alloys with Cr or Fe (CrPt₃, FePt, FePt₃ and Fe₃Pt) lay about as far below.", "r²SCAN can give a metal moments that are too large, or that the real one lacks, and can choose the wrong order."], "values": {"formation_energy_eV_per_atom": -0.271, "energy_above_hull_meV_per_atom": 81, "cohesive_energy_eV_per_atom": 4.23, "band_gap_eV": 0.0, "states_at_fermi_level_per_eV_per_atom": 0.16, "unenhanced_sommerfeld_coefficient_mJ_per_K2_per_mol_of_atoms": 0.38, "density_g_per_cm3": 5.91, "volume_Å3_per_atom": 15.66, "magnetic_order": "antiferromagnetic", "kind_of_order_is_decided_in_this_method": true, "net_moment_μB_per_formula_unit": 0.0, "formation_energy_with_spin_orbit_eV_per_atom": -0.269, "band_gap_with_spin_orbit_eV": 0.0, "dimensions_of_bonding": 3, "is_polar": false, "nearest_neighbours_Å": {"Cr–Cr": 2.54, "Al–Al": 2.57, "Hf–Al": 2.83}, "neighbours": {"Hf": "12 Al (4 at 2.83 and 8 at 3.12 Å)", "Cr": "2 Cr at 2.54 Å and 8 Al at 2.70 Å", "Al": "4 Al (2 at 2.57 and 2 at 2.73 Å), 4 Cr at 2.70 Å and 3 Hf (1 at 2.83 and 2 at 3.12 Å)"}, "shortest_distances_of_other_pairs_Å": {"Hf–Cr": 3.52}, "lowest_mixture_of_other_formulas": [{"formula": "CrAl", "space_group": "Pm-3m", "share_of_atoms": 0.571, "formation_energy_eV_per_atom": -0.232, "structure_is_by_analogy": true}, {"formula": "HfAl2", "space_group": "P6_3/mmc", "share_of_atoms": 0.429, "formation_energy_eV_per_atom": -0.512, "structure_is_from": "the Materials Project"}], "energy_above_that_mixture_meV_per_atom": 81}, "structure": {"cell": {"a": 6.573, "c": 5.075}, "sites": [["Hf", "2a", 0, 0, 0], ["Cr", "4d", 0, 0.5, 0.25], ["Al", "8h", 0.3047, 0.3047, 0]], "relaxed_in": "r²SCAN", "before_relaxation": {"source": "a calculated one from the Alexandria database", "space_group": "I4/mmm", "cell": {"a": 6.468, "c": 5.009}, "sites": [["Hf", "2a", 0, 0, 0], ["Cr", "4d", 0, 0.5, 0.25], ["Al", "8h", 0.3032, 0.3032, 0]]}}, "notes_on_the_results": {"notes": ["It has no gap, as the valence and conduction bands overlap, by at least 0.27 eV.", "With spin–orbit coupling it has no gap, as the valence and conduction bands overlap by at least 0.27 eV. Without it there is none, as they overlap by at least 0.27 eV. The two overlaps come from different k-points, so a change in them needn't all be the coupling's."]}, "run_times": {"relaxation_and_ground_state": ["The learned potential PET-OMat, first guess at the structure, which DFT may not use (7 atoms): 9 s on 4 vCPUs (AMD EPYC).", "r²SCAN single point, 19 runs: from 6 s (7 atoms, 8×8×8 k-mesh, light settings) to 22 s (14 atoms, 256 k-points, spin-polarised, light settings) on 4 vCPUs (AMD EPYC), summing to 4.4 min.", "r²SCAN single point, 14 runs (spin-polarised): from 8 s (14 atoms, 256 k-points, light settings) to 23 s (28 atoms, 128 k-points, light settings) on 16 vCPUs, summing to 3.6 min.", "r²SCAN relaxation, 8 runs (spin-polarised): from 7 s (7 atoms, 360 k-points, 5 steps) to 41 s (28 atoms, 96 k-points, 8 steps) on 16 vCPUs, summing to 2.2 min.", "r²SCAN single point with band energies, 3 runs (14 atoms, 384 k-points, spin-polarised): from 13 s (bands at 14 k-points) to 33 s (bands at 118 k-points) on 16 vCPUs, summing to 70 s.", "r²SCAN single point with density of states (14 atoms, 108 k-points, 864-point k-mesh for the density of states, spin-polarised): 15 s on 16 vCPUs (AMD EPYC).", "r²SCAN+SOC single point with density of states (14 atoms, 108 k-points, 864-point k-mesh for the density of states): 28 s on 16 vCPUs (AMD EPYC).", "r²SCAN+SOC single point with band energies (14 atoms, 108 k-points, bands at 12 k-points): 16 s on 16 vCPUs (AMD EPYC).", "Together these used 2.4 vCPU-hours."]}}